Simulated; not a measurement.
{"formula": "Ca2Cr2O7", "space_group": "P-1", "property": "lattice thermal conductivity", "of": {"temperature_K": 300}, "method": {"name": "the phonons' Boltzmann equation with three-phonon, four-phonon and isotope scattering but none by spins, and wave-like tunnelling between branches, on forces from r²SCAN+U", "program": "The DFT code, phono3py 4.13 and FourPhonon 1.3, with our own scripts for the force constants", "known_error": "Our test against measurement left out runs that failed such a check."}, "notes": ["The crystal is taken as perfectly ordered, and any mixing of its elements on one kind of site, as in a solid solution, would usually lower the conductivity, and greatly if their masses differ widely.", "The forces are those of the ferromagnetic state that was calculated, at 0 K. Heat that the spins carry is left out, and so is their scattering of phonons. That scattering would lower the lattice's part, above all where the spins are disordered. In our test at 300 K, MnF₂, MnO and MnTe, and NiO and Fe₂O₃ with a U, came out at 0.7 to 1.4 times their measured conductivities, but Cr₂O₃ at 3.4 times.", "An element's sites are numbered in the order in which the structure lists them.", "Wavevectors q are in the reciprocal axes of the conventional cell.", "The remaining notes are on the crystal's structure and ground state.", "r²SCAN+U can choose the wrong magnetic order, or give one to a crystal that really has none."], "caution": "Some of these results are doubtful; see the notes after them.", "values": {"conductivity_W_per_m_K": null}, "structure": {"cell": {"a": 6.655, "b": 6.903, "c": 6.964, "alpha": 86, "beta": 62.92, "gamma": 83.82}, "sites": [["Ca", "2i", 0.2273, 0.4222, 0.2371], ["Ca", "2i", 0.2418, 0.8399, 0.8256], ["Cr", "2i", 0.2239, 0.934, 0.349], ["Cr", "2i", 0.3055, 0.3375, 0.7309], ["O", "2i", 0.0277, 0.8946, 0.6309], ["O", "2i", 0.1429, 0.1792, 0.9186], ["O", "2i", 0.1575, 0.4502, 0.6074], ["O", "2i", 0.2374, 0.7748, 0.1827], ["O", "2i", 0.3712, 0.5066, 0.8578], ["O", "2i", 0.3919, 0.1198, 0.2517], ["O", "2i", 0.4476, 0.7911, 0.4348]], "relaxed_in": "r²SCAN+U (U = 1 eV on Cr)", "starting_structure": "a guess, made by putting other elements into another crystal's structure, and relaxing or resizing it with learned potentials"}, "ground_state": {"method": "r²SCAN+U", "program": "dft", "energy_above_hull_meV_per_atom": 55, "magnetic_order": "ferromagnetic", "kind_of_order_is_decided_in_this_method": false}, "notes_on_the_results": {"notes": ["The conductivity isn't settled, since the fitted force constants miss the cubic forces by 27.3%, where the limit is 25%. That is a failure of the fit, which in a magnet or a metal can come of the electrons changing their state as the atoms move.", "The solution itself came to 2.40 W/(m K), as a mean over directions. That and the figures below may be far off, and count as no values. The force constants were fitted to the forces in 128 randomly displaced supercells, without the long-range forces of Born charges, for which the crystal's gap in r²SCAN+U is too narrow.", "By direction, the solution came to 2.68 W/(m K) along a, 2.30 along b and 2.08 along c, and its principal values are 1.98, 2.17 and 3.03. The lowest lies 33° from c.", "The heat capacity is 2.43 MJ/(m³ K). In displacements as large as classical thermal motion's, the cubic forces are 18% of the harmonic ones. The strongest bonds set that figure, which says little of a loosely held atom. Over all the modes, most of which carry little heat, the phonons' widths are on average 3.0% of their frequencies. Four-phonon collisions make 12% of the scattering of those that carry the heat.", "Half of the heat is carried by phonons below 62 cm⁻¹, and nine tenths below 177, in a spectrum that reaches 956 and whose widest gap runs from 557 to 669. Half is carried by free paths of over 11 nm, in modes that hold 0.90% of the heat capacity. Half is carried by phonons that are faster than 3.0 km/s, and half by those that live longer than 3.4 ps. These medians follow whichever modes still carry the heat, so more scattering can raise them.", "By frequency, in steps of 25 cm⁻¹ from zero, the shares of the heat are 8, 28, 25, 13, 8, 5, 3, 3, 2 and 1%, with 4% above 250. By branch, counted from the lowest at each wavevector, the first 6 carry 25, 24, 16, 8, 3 and 3%, and the other 60 together 21%.", "These are the 8 modes with the largest shares of the heat on this mesh of 343 wavevectors, each with its number of equivalent wavevectors, its frequency, speed and lifetime, and their joint share: branch 1 at q = (1/7, 0, 1/7), ×2, 23 cm⁻¹, 3.4 km/s, 23 ps, 2.3%; branch 2 at q = (0, 1/7, 0), ×2, 24 cm⁻¹, 3.5 km/s, 24 ps, 2.2%; branch 1 at q = (0, 1/7, 0), ×2, 17 cm⁻¹, 2.8 km/s, 35 ps, 2.0%; branch 2 at q = (0, 0, 1/7), ×2, 29 cm⁻¹, 3.8 km/s, 17 ps, 1.9%; branch 3 at q = (0, 1/7, 0), ×2, 48 cm⁻¹, 6.6 km/s, 5.7 ps, 1.9%; branch 2 at q = (1/7, 0, 0), ×2, 28 cm⁻¹, 3.4 km/s, 19 ps, 1.9%; branch 3 at q = (1/7, 0, 1/7), ×2, 54 cm⁻¹, 6.2 km/s, 5.6 ps, 1.8%; branch 2 at q = (1/7, 0, 1/7), ×2, 33 cm⁻¹, 4.0 km/s, 13 ps, 1.7%. The modes nearest Γ also stand for the longer waves that the mesh misses, so their shares, and those of the lowest frequencies, depend on the mesh.", "It would be 11% higher without four-phonon scattering, the same with one isotope of each element, and the same by relaxation times, which treat every collision as resisting the flow. Tunnelling between modes gives 20% of it, or 0.47 W/(m K), which is left out of the shares of the heat above. Our own correction for the longest sound waves, which phono3py's mesh samples poorly, gives 12% of the conductivity. In grains of 100 nm, whose walls scatter every phonon, it is 2.05 W/(m K), or 85% as much. That includes 0.47 W/(m K) of tunnelling, which was calculated again with the walls' scattering added to the modes' widths. Of the heat in those grains, tunnelling aside, half is carried below 70 cm⁻¹ and nine tenths below 194, and the lowest three branches carry 59%. With tunnelling, the conductivity within such a grain is 2.30 W/(m K) along a, 1.98 along b and 1.80 along c. Tunnelling isn't calculated again for the mean values without four-phonon scattering and with one isotope of each element, but is held at 0.47 W/(m K).", "By the fitted force constants, the lowest optical mode at Γ is 50 cm⁻¹, with 52% of its kinetic energy on Ca (32% on Ca1 and 20% on Ca2), 35% on O (12% on O2) and 13% on Cr; and the lowest mode of the waves that double the cell, at q = (1/2, 0, 0), is 40 cm⁻¹, with 47% of its kinetic energy on Ca (36% on Ca1 and 11% on Ca2), 35% on O and 18% on Cr (10% on Cr1). Under 40 cm⁻¹ the fit can be off by tens of cm⁻¹, and can hide a weak instability. A mode can be low because its atoms are heavy, so these shares needn't show which atom is held most loosely.", "A separate calculation of its harmonic spectrum, by frozen waves, found no imaginary mode at its own wavevectors.", "The remaining notes are on the crystal's structure and ground state.", "The magnetic order is undecided, since the lowest states are too close to rank with confidence.", "The gap depends on the order: in r²SCAN+U and on the same k-points, another state, with opposed spins and no net moment, has a gap that is 0.12 eV wider.", "In our tests on oxides of tetravalent or pentavalent Cr, so narrow a gap in r²SCAN with a U was typically a quarter of HSE06's. So it may be several times too narrow, though the only one that we could set against measurement was too wide."]}, "run_times": {"this_property": ["Drawing of randomly displaced supercells: 3 s on 4 vCPUs (AMD EPYC).", "r²SCAN+U single point, 146 runs (spin-polarised): from 71 s (66 atoms, 24 k-points) to 46 min (110 atoms, 48 k-points) on 16 vCPUs, summing to 17 h.", "phono3py and FourPhonon, phonon Boltzmann transport with three-phonon scattering and randomly sampled four-phonon processes, after a fit of force constants to given forces (22 atoms, 343 three-phonon q-points): 21 min on 16 vCPUs (AMD EPYC).", "Together these used 283 vCPU-hours."]}}